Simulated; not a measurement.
{"formula": "CdZnCo2F8", "space_group": "Cmmm", "property": "phonon spectrum", "method": {"name": "harmonic phonons by finite displacements in r²SCAN+U", "program": "The DFT code for the forces and phonopy 4.13 for the dynamical matrices, with our own scripts for the force constants, their interpolation and the sums", "known_error": "In our tests of r²SCAN on magnetic insulators, mostly with a U, the highest optical frequency at Γ, without any longitudinal shift, was typically 1% from the measured one and at worst 35% (17 crystals), and the entropy, which lacks the spins' part, up to 22% too low (4). Those tests had phonopy's usual interpolation, and not this one, which hasn't been tested against measurement. It's least sure for the softest sound waves, which it can make too stiff or too soft, and so for the displacements, above all in layers, chains or molecules."}, "notes": ["The force constants are from frozen waves at 8 distinct wavevectors, on a superlattice that is at least 9 Å across.", "Its magnetic state has less symmetry than its space group, as has any distortion that comes with it, which can split modes, and where it makes two kinds of one named point, the softer is listed.", "The LO–TO splitting is from Born charges and ε∞ found by perturbation theory with PBEsol+U, on the crystal as relaxed in PBEsol+U, with a U of 3.32 eV on Co, so the longitudinal modes and the highest frequency are less sure than the rest.", "The optical frequencies at Γ are without the shift of the longitudinal modes.", "On a superlattice under 10 Å across the displacements may be off by 5% or more, since it has few of the long waves on which they rest.", "The sums over the modes are given whether or not the crystal survives to each temperature, and leave out anharmonicity, thermal expansion and the spins' part.", "An instability between the calculated wavevectors could be missed, as could a weak one to a uniform strain.", "The Debye temperature is that of a Debye spectrum with the same mean frequency, and can lie far from the usual one, which rests on the sound waves.", "Wavevectors q are in the reciprocal axes of the conventional cell.", "The remaining notes are on the crystal's structure and ground state.", "In our tests on five chlorides and bromides, the gap in r²SCAN with a U was up to 1.5 eV too narrow. We have tested no fluoride, whose gap may be several eV too narrow.", "r²SCAN+U can choose the wrong magnetic order, or give one to a crystal that really has none."], "values": {"has_imaginary_modes": false, "highest_frequency_cm-1": 520, "optical_frequencies_at_gamma_cm-1": [39, 67, 118, 123, 133, 147, 151, 152, 153, 153, 182, 184, 223, 229, 235, 241, 262, 264, 270, 313, 324, 329, 340, 348, 356, 360, 383, 388, 390, 401, 458, 464, 509], "highest_longitudinal_frequency_at_gamma_cm-1": 514, "frequencies_at_zone_boundary_cm-1": {"q = (1, 0, 0)": [41, 51, 65, 71, 85, 87, 111, 123, 128, 138, 161, 165, 176, 179, 182, 193, 222, 242, 257, 263, 266, 304, 311, 326, 334, 337, 342, 346, 358, 383, 391, 398, 445, 469, 478, 494], "q = (0, 0, 1/2)": [53, 59, 61, 73, 90, 94, 113, 139, 142, 145, 159, 177, 180, 191, 194, 202, 213, 223, 232, 247, 265, 292, 294, 322, 330, 348, 357, 364, 385, 390, 394, 397, 458, 472, 484, 499], "q = (1, 0, 1/2)": [54, 61, 90, 93, 95, 114, 121, 125, 125, 127, 141, 154, 181, 185, 187, 190, 222, 232, 249, 278, 280, 303, 306, 332, 333, 334, 336, 344, 347, 385, 390, 394, 448, 476, 476, 494], "q = (1/2, 1/2, 0)": [72, 73, 87, 91, 102, 108, 123, 126, 143, 146, 148, 155, 156, 169, 175, 183, 231, 238, 262, 270, 272, 276, 285, 296, 320, 335, 344, 364, 364, 369, 416, 422, 442, 453, 510, 512], "q = (1/2, 1/2, 1/2)": [80, 97, 99, 101, 102, 111, 117, 119, 130, 162, 162, 167, 168, 182, 191, 204, 204, 222, 240, 240, 268, 293, 297, 297, 313, 316, 335, 341, 389, 401, 403, 423, 461, 477, 486, 497]}, "dispersion_cm-1": {"(ζ, 0, 0)": {"ζ = 0": [0, 0, 0, 39, 72, 118, 123, 133, 147, 151, 152, 153, 159, 183, 212, 223, 229, 235, 241, 262, 268, 270, 313, 324, 329, 340, 348, 356, 360, 383, 388, 390, 458, 464, 509, 514], "ζ = 1/2*": [30, 65, 75, 78, 97, 106, 125, 129, 133, 146, 146, 150, 152, 170, 179, 205, 241, 251, 265, 266, 272, 273, 297, 319, 326, 328, 341, 350, 362, 380, 391, 419, 455, 457, 494, 515], "ζ = 1": [41, 51, 65, 71, 85, 87, 111, 123, 128, 138, 161, 165, 176, 179, 182, 193, 222, 242, 257, 263, 266, 304, 311, 326, 334, 337, 342, 346, 358, 383, 391, 398, 445, 469, 478, 494]}, "(0, ζ, 0)": {"ζ = 0": [0, 0, 0, 39, 67, 123, 123, 133, 147, 151, 152, 153, 183, 184, 205, 228, 229, 235, 241, 262, 264, 270, 313, 324, 329, 346, 348, 356, 360, 383, 388, 401, 458, 464, 480, 509], "ζ = 1/2*": [28, 48, 60, 87, 113, 117, 124, 125, 129, 136, 155, 163, 167, 183, 189, 203, 219, 225, 242, 263, 271, 290, 296, 310, 334, 344, 349, 353, 362, 384, 400, 420, 433, 464, 484, 509], "ζ = 1": [41, 51, 65, 71, 85, 87, 111, 123, 128, 138, 161, 165, 176, 179, 182, 193, 222, 242, 257, 263, 266, 304, 311, 326, 334, 337, 342, 346, 358, 383, 391, 398, 445, 469, 478, 494]}, "(0, 0, ζ)": {"ζ = 0": [0, 0, 0, 39, 67, 118, 125, 133, 147, 151, 152, 153, 153, 183, 184, 223, 229, 235, 241, 262, 264, 270, 313, 329, 340, 348, 354, 359, 383, 388, 390, 401, 456, 464, 471, 509], "ζ = 1/4*": [28, 34, 59, 70, 79, 93, 124, 132, 140, 146, 147, 170, 172, 180, 204, 209, 216, 234, 249, 251, 257, 275, 304, 330, 337, 344, 356, 361, 387, 387, 392, 399, 455, 471, 474, 505], "ζ = 1/2": [53, 59, 61, 73, 90, 94, 113, 139, 142, 145, 159, 177, 180, 191, 194, 202, 213, 223, 232, 247, 265, 292, 294, 322, 330, 348, 357, 364, 385, 390, 394, 397, 458, 472, 484, 499]}}, "density_of_states": {"bin_width_cm-1": 40, "percent_of_modes": [1, 7, 12, 13, 11, 6, 10, 8, 11, 7, 4, 6, 5]}, "mean_frequency_cm-1": 251, "mean_frequency_by_element_cm-1": {"Cd": 141, "Zn": 186, "Co": 216, "F": 281}, "debye_temperature_of_the_mean_frequency_K": 481, "widest_gap_cm-1": 0, "zero_point_energy_meV_per_atom": 46.6, "vibrational_free_energy_meV_per_atom": {"50 K": 46, "100 K": 44, "200 K": 31, "298 K": 8, "600 K": -101, "1000 K": -303}, "vibrational_entropy_J_per_K_mol_atoms": {"50 K": 2.2, "100 K": 7.4, "200 K": 17.9, "298 K": 26.0, "600 K": 42.1, "1000 K": 54.5}, "isochoric_heat_capacity_J_per_K_mol_atoms": {"50 K": 4.5, "100 K": 11.1, "200 K": 18.7, "298 K": 21.6, "600 K": 24.0, "1000 K": 24.6}, "isochoric_specific_heat_at_298_K_J_per_g_K": 0.58, "mean_on_site_force_constant_N_per_m": {"Cd": 193, "Zn": 166, "Co": 198, "F": 107}, "rms_displacement_along_one_axis_at_298_K_Å": {"Cd": 0.098, "Zn": 0.09, "Co": 0.087, "F": 0.122}, "rms_displacement_along_one_axis_at_0_K_Å": {"Cd": 0.039, "Zn": 0.043, "Co": 0.042, "F": 0.066}, "rms_displacement_by_axis_at_298_K_Å": {"Cd": {"a": 0.12, "b": 0.09, "c": 0.08}, "Zn": {"a": 0.095, "b": 0.096, "c": 0.079}, "Co": {"a": 0.085, "b": 0.099, "c": 0.076}, "F": {"a": 0.132, "b": 0.133, "c": 0.097}}}, "structure": {"cell": {"a": 6.763, "b": 6.813, "c": 6.508}, "sites": [["Cd", "2a", 0, 0, 0], ["Zn", "2d", 0, 0, 0.5], ["Co", "4l", 0, 0.5, 0.258], ["F", "4i", 0, 0.3202, 0], ["F", "4j", 0, 0.3029, 0.5], ["F", "8o", 0.2022, 0, 0.2697]], "relaxed_in": "r²SCAN+U (U = 2.3 eV on Co)", "starting_structure": "a calculated one from the Alexandria database"}, "ground_state": {"method": "r²SCAN+U", "program": "dft", "energy_above_hull_meV_per_atom": 23, "magnetic_order": "antiferromagnetic"}, "notes_on_the_results": {"notes": ["For the interpolation, each force constant, apart from the dipoles' part, which is summed by Ewald's method, is shared among its pair's periodic images, with weights that fall as the seventh power of their distance, and the shares are then adjusted to meet Born and Huang's conditions of rotational invariance and zero stress. That leaves the modes at the superlattice's own wavevectors as they were calculated.", "The zone's boundary is listed only where a wave doubles the cell. The softest mode there has 71% of its kinetic energy on Cd and 22% on F, and moves the atoms mostly along a. Cd moves furthest.", "The spectrum has no gap wider than 6 cm⁻¹.", "The forces are those of its calculated antiferromagnetic order at 0 K.", "The dispersion's lines are in the reciprocal axes of the conventional cell, and run from Γ up to the wave that doubles the primitive cell. A point with * is interpolated, which is least sure for the lowest branches, and can make a real mode imaginary, or an imaginary one real. At ζ = 0 the longitudinal modes have their shift for that direction. On a superlattice under 10 Å across, a low mode with * can be off by half or more, as one was in our test of HfVGe. The moments make some equivalent directions unlike. Each line is only one of those, and its indices don't say which."]}, "run_times": {"this_property": ["r²SCAN+U single point, 102 runs (spin-polarised): from 24 s to 5.2 min (both of those: 24 atoms, 64 k-points) on 16 vCPUs (Intel Xeon), summing to 2.8 h.", "PBEsol+U single point, 4 runs (24 atoms, spin-polarised): from 12 s (16 k-points, light settings) to 27 s (32 k-points) on 4 vCPUs (Intel Xeon), summing to 72 s.", "PBEsol+U single point (24 atoms, 120 k-points, spin-polarised): 15 s on 16 vCPUs (Intel Xeon).", "PBEsol+U search for the lowest filling of the orbitals, 2 runs (24 atoms, 12 k-points, spin-polarised, light settings): 10 s to 2.5 min each on 4 vCPUs (Intel Xeon).", "PBEsol+U relaxation (24 atoms, 32 k-points, spin-polarised, 5 steps): 13 s on 16 vCPUs (Intel Xeon).", "PBEsol+U single point with band energies, 2 runs (24 atoms, 120 k-points, spin-polarised): 17 s (bands at 20 k-points) and 46 s (bands at 94 k-points) on 16 vCPUs (Intel Xeon).", "PBEsol+U DFPT permittivity and Born charges with their ground state (24 atoms, 54 k-points, further k-points of its own for the field's response, spin-polarised): 4.5 min on 16 vCPUs (Intel Xeon).", "phonopy, phonon spectrum and thermal properties from given force constants (12 atoms): 3 s on 4 vCPUs (AMD EPYC).", "phonopy, phonon spectrum and thermal properties from given force constants (12 atoms): 23 s on 1 vCPU (Intel Xeon).", "phonopy, phonon density of states from given force constants (12 atoms): 8 s on 1 vCPU (Intel Xeon).", "phonopy, phonon dispersion from given force constants (12 atoms): 1 s on 1 vCPU (Intel Xeon).", "Together these used 46 vCPU-hours."]}}